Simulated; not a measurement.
{"formula": "ZnAs", "space_group": "Pbca", "property": "relaxed structure and ground state", "method": {"name": "revPBE", "program": "dft", "in_general": "The crystal is relaxed with density functional theory in a plane-wave PAW code, using revPBE, a GGA functional, with spin. DFT starts from a learned potential's guess (PET-MAD or PET-OMat) where that lies near the starting structure, and from the starting structure too where the guess goes far. A few collinear magnetic orders are tried wherever a moment survives, and the relaxation keeps the starting symmetry unless such an order lowers it. All this is at 0 K, for perfectly ordered crystals, without zero-point energy, spin–orbit coupling, a Hubbard U or long-range dispersion forces."}, "structure": {"cell": {"a": 5.792, "b": 7.389, "c": 7.707}, "sites": [["Zn", "8c", 0.04, 0.1178, 0.134], ["As", "8c", 0.1361, 0.573, 0.8987]], "relaxed_in": "revPBE", "starting_structure": "a measured one from the Crystallography Open Database", "before_relaxation": {"space_group": "Pbca", "cell": {"a": 5.673, "b": 7.275, "c": 7.557}, "sites": [["Zn", "8c", 0.0414, 0.1202, 0.1355], ["As", "8c", 0.1382, 0.5727, 0.8992]]}}, "values": {"volume_Å3_per_atom": 20.62, "density_g_per_cm3": 5.65, "formation_energy_eV_per_atom": -0.108, "band_gap_eV": 0.26, "least_direct_gap_eV": 0.55, "magnetic_order": "none"}, "measured": ["Measured at 300 K: a = 5.673 Å, b = 7.275 Å and c = 7.557 Å (Fischer et al., Inorganic Chemistry, 2014; COD 4340532). The relaxed volume is 5.8% larger. In the measured cell, the relaxed fractional coordinates put every atom within 0.03 Å of its measured place."], "notes_on_the_results": {"notes": ["Relaxed ZnAs: space group Pbca, 16 atoms in the primitive cell, 20.62 Å³ per atom, 5.65 g/cm³", "Neighbours: Zn has 4 As at 2.51 to 2.74 Å and 1 Zn at 2.74 Å [ZnAs₄, with angles of 89 to 132°]. As has 1 As at 2.47 Å and 4 Zn at 2.51 to 2.74 Å.", "Formation energy: −0.108 eV per atom, from hcp Zn (space group P6_3/mmc) and grey As (space group R-3m).", "Magnetism: no moments survive from a start with parallel spins.", "Band gap (revPBE): 0.26 eV, indirect, from a point near k = (0.44, 0, 0) to a point near k = (0.27, 0.22, 0.12). At their nearest, the two edges' k-points lie 0.28 Å⁻¹ apart. The least direct gap is 0.55 eV, at a point near k = (0.46, 0, 0). Here k is in the reciprocal axes of the conventional cell."]}, "run_times": {"this_calculation": ["revPBE single point, 5 runs (16 atoms): from 6 s (48 k-points, light settings) to 22 s (36 k-points, spin-polarised) on 4 vCPUs (AMD EPYC), summing to 61 s.", "revPBE relaxation (16 atoms, 72 k-points, 6 steps): 17 s on 4 vCPUs (AMD EPYC).", "revPBE single point with band energies (16 atoms, 72 k-points, bands at 104 k-points): 14 s on 16 vCPUs (AMD EPYC).", "revPBE single point with band energies, 2 runs (16 atoms, 72 k-points): 12 s (bands at 29 k-points) and 13 s (bands at 36 k-points) on 4 vCPUs (AMD EPYC).", "Together these used 11 vCPU-minutes."]}}